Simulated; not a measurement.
{"material": "amorphous Ge₃₂Sb₁₆Se₃₁Te₂₁", "nominal_atomic_percent": {"Ge": 32.0, "Sb": 16.0, "Se": 31.0, "Te": 21.0}, "how_its_cells_were_made": "A learned potential (a NEP) cooled 6 melts of about 100 atoms (starting temperature 1200 K) at 0.7 K/ps, under 0.3 GPa, and another, PET-MAD, annealed them. VASP, in r²SCAN+rVV10 without spin, then relaxed each glass's atoms and volume at 0 K. The melts were cooled under a load, which was chosen to bring six trial glasses near their measured densities. So fast a quench leaves more disorder than a real glass has, and the composition may really crystallise or unmix.", "cell": "Number 2 of 6. One cell's values scatter about the glass's.", "atoms_in_the_cell": {"Ge": 32, "Sb": 16, "Se": 31, "Te": 21}, "structure": {"method": "A learned potential's quench, last relaxed in r²SCAN+rVV10 by our DFT code.", "cubic_cell_side_angstrom": 14.409, "positions_angstrom": {"Ge": [[3.67, 6.07, 3.7], [13.03, 10.88, 6.94], [13.46, 0.3, 8.03], [10.42, 1.87, 3.37], [2.06, 12.6, 7.3], [2.69, 7.86, 10.24], [10.03, 14.05, 11.02], [1.72, 13.58, 4.83], [2.12, 4.17, 4.14], [4.49, 0.02, 2.9], [6.55, 6.87, 0.51], [10.06, 2.03, 11.94], [11.48, 7.05, 13.77], [5.13, 0.2, 6.64], [14.2, 7.32, 12.07], [7.34, 11.16, 3.14], [1.59, 1.58, 7.72], [6.72, 7.54, 10.93], [0.62, 7.71, 5.97], [4.9, 9.94, 13.82], [12.21, 2.9, 0.61], [7.58, 13.9, 10.81], [4.84, 4.91, 8.01], [7.65, 11.86, 14.01], [7.24, 7.4, 5.53], [7.71, 13.24, 4.78], [13.98, 6.33, 2.09], [5.26, 5.94, 5.67], [1.36, 10.76, 12.57], [7.5, 4.79, 8.39], [8.09, 4.67, 3.49], [12.27, 12.67, 4.99]], "Sb": [[10.43, 9.92, 11.34], [11.03, 10.47, 1.96], [4.49, 3.07, 1.17], [4.04, 8.96, 6.28], [12.72, 2.51, 11.23], [6.52, 1.66, 9.62], [0.84, 14.15, 13.12], [3.33, 10.24, 3.81], [0.14, 4.67, 9.39], [8.5, 1.13, 1.59], [8.02, 9.64, 9.7], [7.05, 2.83, 12.27], [10.67, 14.02, 8.46], [11.28, 7.54, 4.96], [0.53, 11.38, 1.93], [14.23, 5.3, 4.88]], "Se": [[1.67, 5.96, 11.89], [13.92, 11.91, 13.61], [6.22, 3.92, 4.75], [5.13, 7.2, 9.14], [5.21, 7.46, 12.78], [7.1, 13.16, 7.13], [4.39, 12.87, 4.89], [12.05, 6.31, 11.57], [1.71, 13.61, 1.95], [13.92, 3.29, 13.41], [2.42, 9.34, 14.11], [13.42, 0.02, 11.27], [9.14, 12.36, 1.67], [10.19, 12.19, 12.62], [13.59, 8.15, 14.27], [8.22, 7.04, 3.33], [4.34, 5.69, 1.36], [0.96, 11.09, 4.69], [3.41, 14.25, 8.56], [2.16, 7.83, 3.2], [10.79, 1.2, 14.16], [6.8, 0.9, 3.83], [12.58, 12.58, 2.44], [12.75, 1.95, 2.74], [1.93, 2.87, 9.79], [13.09, 8.39, 3.22], [5.75, 8.94, 1.54], [10.1, 3.9, 4.58], [13.67, 0.19, 5.49], [2.6, 12.62, 11.83], [14.34, 12.4, 8.6]], "Te": [[0.09, 9.47, 10.6], [1.7, 2.98, 1.87], [6.69, 9.87, 6.1], [6.32, 11.6, 10.75], [12.68, 7.96, 7.44], [10.13, 14.41, 5.18], [10.66, 11.23, 8.23], [9.02, 6.69, 7.3], [6.63, 14.33, 13.25], [11.34, 5.35, 1.4], [8.83, 2.51, 8.24], [9.36, 8.56, 13.75], [4.14, 3.1, 12.8], [5.41, 12.29, 1.49], [10.14, 10.16, 4.66], [3.24, 10.5, 8.44], [3.36, 2.61, 5.81], [8.25, 5.41, 10.93], [13.37, 3.6, 6.97], [7.91, 3.85, 0.97], [1.97, 6.37, 7.98]]}}, "density": {"method": "The volume that VASP's r²SCAN+rVV10 gave after the learned potential's quench.", "known_error": "It was about 4% under the measured density in 32 chalcogenide glasses and films.", "g_per_cm3": 5.22}, "thermal_conductivity": {"method": "Calculated by the harmonic theory of Allen and Feldman, in r²SCAN+rVV10 without spin, by our plane-wave PAW DFT code. That relaxed the cell's atoms again at its volume, to 0.003 eV/Å, and found its force constants by perturbation theory, at 300 eV and Γ. They were interpolated to 4×4×4 wavevectors. The long-ranged forces of the Born charges are left out in this cell, where the filled and empty levels at that k-point, which may be a defect's, lie within 0.5 eV, and the levels there are smeared by 0.05 eV. A mode's diffusivity sums its couplings to the others by the heat flux, and we gave that sum's delta function a Gaussian's standard deviation of 0.34 meV, which is four spacings of the lower half of the modes. The modes have Bose–Einstein statistics, and the structure is frozen at every temperature. Anharmonicity, the long free paths of sound waves, any electrons' heat and a film's interfaces are left out.", "known_error": "It usually reads low, and it failed its check on changes. For about 35 chalcogenide glasses and films at room temperature, it gave a median of about 0.75 of the measured value, and 0.6 to 1.15 for eight in ten. Most bulk selenides read about 0.7, as did Ge₂Sb₂Te₅, the best-measured film, while one laboratory's films and two Te-rich glasses mostly read high. It followed the changes among bulk Ge–Ga–Se glasses, but among like tellurides it did worse than assuming none. Other temperatures are unchecked, and many such glasses soften or crystallise below 600 K.", "at_300_k_w_per_m_k": 0.168, "along_x_y_and_z_at_300_k_w_per_m_k": [0.17, 0.173, 0.16], "by_temperature_w_per_m_k": {"100 K": 0.154, "150 K": 0.162, "200 K": 0.165, "250 K": 0.167, "300 K": 0.168, "400 K": 0.169, "500 K": 0.169, "600 K": 0.169}}, "run_times": ["r²SCAN+rVV10 relaxation, perturbation theory and Allen–Feldman sums in our DFT code (100 atoms): 958 s on 16 vCPUs (AMD EPYC)."]}